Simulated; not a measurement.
{"formula": "Y2SnN", "space_group": "P6_3/mmc", "property": "Mössbauer parameters", "of": {"nucleus": "119Sn"}, "method": {"name": "r²SCAN", "program": "dft", "known_error": "In our tests its isomer shifts missed 27 measured ones by 0.12 mm/s on average, and its splittings were typically a quarter off, and too large for tin(II)."}, "notes": ["The parameters are for atoms at rest. Velocities are for the γ ray of 23.87 keV. The splitting has the sign of eQVzz, for the excited level's tabulated quadrupole moment Q of −132 mb (Stone, IAEA, INDC(NDS)-0833, 2021).", "The isomer shift is against CaSnO₃ or SnO₂, from the density at the nucleus by a straight line that is fitted to the measured shifts of 27 sites. How well it ranks similar crystals hasn't been tested.", "Spin–orbit coupling is left out, which can move the gradients at and beside Sn. In our tests it moved some heavy elements' by next to nothing, and Bi's in Bi₂Se₃ by over half."], "structure": {"cell": {"a": 3.546, "c": 15.278}, "sites": [["Y", "4f", "1/3", "2/3", 0.586], ["Sn", "2c", "1/3", "2/3", 0.25], ["N", "2a", 0, 0, 0]], "relaxed_in": "r²SCAN", "starting_structure": "a calculated one from the Alexandria database"}, "values": {"sites": {"Sn": {"isomer_shift_mm_per_s": 2.19, "quadrupole_splitting_mm_per_s": 2.95, "Vzz_1e21_V_per_m2": -35.5, "asymmetry": 0, "Vzz_axis": "along c"}}}, "ground_state": {"method": "r²SCAN", "program": "dft", "energy_above_hull_meV_per_atom": 102, "magnetic_order": "none"}, "notes_on_the_results": {"notes": ["By Löwdin's projections, Sn's valence shell holds 1.47 s and 2.87 p electrons, of which the p orbital along the axis of Vzz holds 1.26 electrons, and the two across it 0.81 each on average. These counts move charge from anions to cations, so they compare only between sites with like neighbours, and to about 0.03 electron. In our tests such counts followed large changes of a gradient, but not always those of about 10%. In a few test crystals an s electron was worth about +3.6 mm/s of shift, and a p electron −0.4."]}, "run_times": {"this_property": ["r²SCAN single point with electric field gradients (8 atoms, 3,174 k-points): 9 s on 16 vCPUs (AMD EPYC).", "r²SCAN single point with electric field gradients (8 atoms, 1,620 k-points): 14 s on 4 vCPUs (AMD EPYC).", "r²SCAN single point (8 atoms, 784 k-points): 13 s on 4 vCPUs (AMD EPYC).", "Together these used 4.2 vCPU-minutes."]}}